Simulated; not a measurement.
{"step": "CH3* → CH2* + H*", "covered_by": "CH3*, 8 in the cell, or 7.5 a nm²", "face": "Rh(211)", "about": "Part of a network of reactions for the thermal atomic layer deposition of Rh on itself. The slab was cut from the crystal at rev-vdW-DF2's lattice (a = 3.811 Å), and is 8.4 Å thick, with its lowest 50% of atoms held. It has (111) terraces three atoms wide, between (100) steps. In rev-vdW-DF2's tests of this slab with Cl, CO and an adatom, a finer k-mesh than the energies' moved an energy of adsorption by up to 0.02 eV (1.3%), a wider cell (where the site was the same) by 0.006 eV (0.4%), and more held layers by 0.03 eV (1.7%), where the percentages are of those energies' mean size. The clean slab has no moment in rev-vdW-DF2, but r²SCAN+rVV10 has a magnetic state that is 2 meV an atom lower, which isn't used.", "method": "Plane-wave PAW DFT in our DFT code. rev-vdW-DF2 made the structures and vibrations, from starts that learned potentials proposed, and r²SCAN+rVV10, optB88-vdW and RPBE are single points on those structures. optB88-vdW is close kin to rev-vdW-DF2, so their agreement shows little. RPBE has no dispersion, so it binds large fragments too weakly, to the slab and to each other. A star marks what is adsorbed. Energies are electronic, with no zero-point energy unless they say so. PET-MAD ran with D3 dispersion. The slab is Rh72, with its lowest 36 atoms held, in a cell of 1.07 nm² by 25 Å, with a dipole correction. Its k-mesh is 2×2 shifted for structures and 3×3 for energies, which are extrapolated from a Gaussian smearing of 0.2 eV. Each energy had a search for lower electronic states. rev-vdW-DF2's also tested for a magnet, and the other methods have spin only where it found one. In a bond or a structure the slab's atoms are marked (s) and the layer's (l), and z is from the slab's highest atom under the layer alone. Atoms count as bonded within 1.22 times the sum of their covalent radii plus 0.1 Å, and hollows of different stacking aren't told apart. Wavenumbers are with the slab held still, so by the reduced mass the stretch of a bond to one of its atoms is too low, by up to about half where that atom is much the lighter. The layer is held still too, so the stretch of a heavy atom's bond to one of its light atoms can be several times too low. The layer's copies are spectators, and whatever the equation names is added to them. Every structure has that same count, which stay whole on the slab but are arranged anew, and its energy is taken against the layer alone, as its own search arranged it, which needn't be the lowest way. What is added can squeeze the spectators into the rest of a small cell, which can cost more than on a wide face at this coverage. Only a metal atom that is added, bare or in a complex, may bond to spectators, and not if one of its ligands is their like. Any other bond to one counts as another species, and so as another step. Whether such a layer would form, or last at a process's temperature, isn't tested here. Each reactant and product is at its lowest found, in a cell of its own with the whole layer.", "the_layer_alone_in_rev-vdW-DF2": {"copies_by_their_bonds": {"C to 1 Rh": 6, "C to 2 Rh; H to 1 Rh": 2}}, "search": "The learned potential PET-MAD began 18 scans and 40 guesses with the bonds half made, tried tops in 64 further arrangements of the spectators, and refined the lowest. DFT tried 3 of its lowest paths, and a lower one may exist. Moves between sites, of the spectators too, are taken to be faster than the step.", "known_errors": ["Against 15 barriers of small molecules on Ru, Rh, Ir and NiAl, derived from measurements (three are those of functionals that match molecular beams, one of them RPBE), the mean absolute error was 0.41 eV (46% of the mean size) in rev-vdW-DF2, 0.50 (55%) in r²SCAN+rVV10, 0.35 (39%) in optB88-vdW and 0.16 (18%) in RPBE. On average rev-vdW-DF2 put the 7 from the gas 0.56 eV (77%) too low, the 5 splittings on the surface 0.29 eV (31%) too low and the 3 recombinations 0.28 eV (22%) too high. In rev-vdW-DF2, 29 differences between them of over 0.2 eV (0.87 on average) were 58% off, and 86% had the right sign. So rev-vdW-DF2 missed our pass mark (0.2 eV and 25%, with differences under 50% off and 85% right in sign). RPBE met it. Trends between faces are barely tested. No measured case had a halogen, a precursor or a large ligand, or was on Mo or a silicide.", "That check is of clean faces. Among spectators only two values were checked, water's binding among O on Ru and CO's barrier to burning among O on Rh (with 0.44 of a layer, against the measured 0.5), and the mean absolute error was 0.18 eV (20% of the mean size) in rev-vdW-DF2, 0.33 (37%) in r²SCAN+rVV10, 0.18 (21%) in optB88-vdW and 0.27 (30%) in RPBE. These are too few for a pass.", "A lower arrangement may exist. A fragment that is no step's reactant has seldom had such a start.", "Of 161 random states and tops on covered faces, a search twice as long from another seed found one lower by over 0.1 eV for 29 (18%), by 1.12 eV at most, and only a higher one for 25. It found one for 1 of the 2 that had none.", "In 14 random cases with no spin in the narrower cells, VASP's r²SCAN+rVV10 gave the saddles' heights over their two ends within 0.008 eV of this program's on average (1.0% of their mean size), and 0.04 eV at worst."], "outcome": "The top is a saddle that was converged on DFT's forces, with a negative curvature along its mode. DFT relaxations from its two sides gave the structures before and after it. Those could stop at 0.05 eV/Å, so either may be a shelf and no true minimum.", "top_above_the_reactants_eV": {"covered": {"rev-vdW-DF2": 0.36, "r²SCAN+rVV10": 0.3, "optB88-vdW": 0.48, "RPBE": 0.44, "range": "0.18 eV, 46% of their mean size (0.18 eV without RPBE)"}, "clean": {"rev-vdW-DF2": 0.4, "r²SCAN+rVV10": 0.41, "optB88-vdW": 0.42, "RPBE": 0.42}}, "top_above_the_products_eV": {"covered": {"rev-vdW-DF2": 0.61, "r²SCAN+rVV10": 0.59, "optB88-vdW": 0.66, "RPBE": 0.62, "range": "0.07 eV, 11% of their mean size (0.07 eV without RPBE)"}, "clean": {"rev-vdW-DF2": 0.48, "r²SCAN+rVV10": 0.51, "optB88-vdW": 0.49, "RPBE": 0.45}}, "reaction_energy_eV": {"covered": {"rev-vdW-DF2": -0.25, "r²SCAN+rVV10": -0.29, "optB88-vdW": -0.18, "RPBE": -0.18, "range": "0.11 eV, 49% of their mean size (0.11 eV without RPBE)", "signs": "agree"}, "clean": {"rev-vdW-DF2": -0.07, "r²SCAN+rVV10": -0.1, "optB88-vdW": -0.07, "RPBE": -0.03}}, "rise_of_the_top_from_the_clean_face_eV": {"rev-vdW-DF2": 1.07, "r²SCAN+rVV10": 1.03, "optB88-vdW": 1.17, "RPBE": 1.5, "range": "0.47 eV, 39% of their mean size (0.14 eV without RPBE)", "signs": "agree"}, "rates": {"about": "By transition-state theory, at kT/h over the highest in free energy of the top and the two sides, with no tunnelling, diffusion or count of equivalent paths. Where two fragments meet, a constant is per site, and is to be multiplied by both coverages. The adsorbate's atoms vibrate harmonically on a rigid slab, with imaginary modes and those under 50 cm⁻¹ raised to that, which understates the entropy of what is loosely bound. They leave out the layer's own vibrations and the entropy of its arrangements.", "°C": [200, 300, 400], "forward": {"rev-vdW-DF2_zero_point_change_to_the_top_eV": -0.18, "rev-vdW-DF2_prefactor_over_the_top_at_300_°C_per_s": "8.2e+12", "log10_rate_constant_per_s": {"rev-vdW-DF2": [10.9, 11.3, 11.6], "r²SCAN+rVV10": [11.6, 11.9, 12.1], "optB88-vdW": [9.7, 10.3, 10.7], "RPBE": [10.1, 10.6, 11.0], "range": [1.9, 1.6, 1.4], "range_without_RPBE": [1.9, 1.6, 1.4]}}, "backward": {"rev-vdW-DF2_zero_point_change_to_the_top_eV": -0.06, "rev-vdW-DF2_prefactor_over_the_top_at_300_°C_per_s": "1.9e+13", "log10_rate_constant_per_s": {"rev-vdW-DF2": [7.4, 8.5, 9.2], "r²SCAN+rVV10": [7.6, 8.6, 9.4], "optB88-vdW": [6.8, 8.0, 8.8], "RPBE": [7.3, 8.4, 9.2], "range": [0.8, 0.6, 0.6], "range_without_RPBE": [0.8, 0.6, 0.6]}}}, "in_rev-vdW-DF2": {"apart": {"CH3*": "C to 1 Rh", "CH2*": "C to 2 Rh", "H*": "H to 3 Rh"}, "along_the_path": {"before": {"eV_against_the_top_on_the_structures_mesh": -0.37, "parting_C1–H4_Å": 1.1, "bonded": "C to 1 Rh"}, "top": {"eV_against_the_top_on_the_structures_mesh": 0.0, "parting_C1–H4_Å": 1.49, "bonded": "C to 2 Rh; H to 2 Rh"}, "after": {"eV_against_the_top_on_the_structures_mesh": -0.12, "parting_C1–H4_Å": 2.01, "bonded": "C to 2 Rh; H to 3 Rh"}}, "at_the_top": {"bonds_to_the_slab_Å": {"C1–Rh(s)": [2.05, 2.12], "H4–Rh(s)": [1.77, 1.91]}, "own_bonds_Å": {"C1–H2": 1.1, "C1–H3": 1.1}, "bader_charge_e": -0.19, "bader_charges_e": {"C1": -0.27, "H2": 0.05, "H3": 0.04, "H4": -0.0}, "work_function_eV": {"the_layer_alone": 4.63, "with_it": 4.6}, "wavenumbers_cm-1": "633i 182 259 381 556 657 923 959 1296 1334 2952 3030", "to_the_nearest_spectators_Å": ["H3–H(l) 2.01", "H2–H(l) 2.18", "H2–H(l) 2.44"], "structure_Å": "C1 0.00 0.00 0.74; H2 -0.59 0.69 1.37; H3 0.89 -0.36 1.28; H4 0.66 1.16 0.09; Rh(s) 0.20 0.25 -1.36; Rh(s) -1.20 -1.49 0.01; Rh(s) 0.53 2.85 -0.78; H(l) 1.03 -2.03 2.39; H(l) -2.49 1.10 2.36; H(l) -1.70 2.87 1.44"}}, "doubts": ["Some of these results are doubtful; see the notes after them."], "notes_on_the_results": {"doubts": ["In rev-vdW-DF2 1 of 5 starts of CH2* didn't stay as they were. The lowest of those became CH* + H*, 0.37 eV below the given state, which may be short-lived."]}, "run_times": ["a search for a fragment's layers with the learned potential PET-MAD (136 atoms): 6,248 s on 16 vCPUs (AMD EPYC).", "anneals by molecular dynamics, and relaxations with a learned potential, and not DFT (104 atoms): 113 s on one shared H100.", "relaxations with a learned potential, and not DFT (104 atoms): 2 s on one shared H100.", "rev-vdW-DF2 relaxation of a slab in our DFT code, 5 runs (104 atoms): 213 to 346 s each on 16 vCPUs (AMD EPYC).", "rev-vdW-DF2 single point on a slab in our DFT code, with a search for lower electronic states, 3 runs (104 to 108 atoms): 39 to 665 s each on 16 vCPUs (AMD EPYC, Intel Xeon).", "a search for a fragment's poses with the learned potential PET-MAD (76 atoms): 117 s on 16 vCPUs (AMD EPYC).", "a search for a step's saddles with the learned potential PET-MAD, 2 runs (76 to 108 atoms): 597 to 1,316 s each on 16 vCPUs (Intel Xeon).", "a search for a fragment's poses among spectators with the learned potential PET-MAD (108 atoms): 375 s on 16 vCPUs (Intel Xeon).", "rev-vdW-DF2 search for a saddle and its ends in our DFT code, with the learned potential PET-MAD choosing the steps (108 atoms): 1,138 s on 16 vCPUs (AMD EPYC).", "r²SCAN+rVV10 single point on a slab in our DFT code, with a search for lower electronic states, 2 runs (104 to 108 atoms): 203 to 367 s each on 16 vCPUs (AMD EPYC, Intel Xeon).", "optB88-vdW single point on a slab in our DFT code, with a search for lower electronic states, 2 runs (104 to 108 atoms): 80 to 156 s each on 16 vCPUs (AMD EPYC, Intel Xeon).", "RPBE single point on a slab in our DFT code, with a search for lower electronic states, 2 runs (104 to 108 atoms): 59 to 123 s each on 16 vCPUs (AMD EPYC, Intel Xeon).", "rev-vdW-DF2 force constants of an adsorbate by finite differences in our DFT code (108 atoms): 450 s on 16 vCPUs (AMD EPYC)."]}